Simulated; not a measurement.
{"formula": "Mg2Rh5PdB2", "space_group": "P4/mbm", "property": "orbital make-up of the electronic states", "method": {"name": "r²SCAN, with Löwdin's projections of the states", "program": "our DFT code", "known_error": "In our tests on 61 crystals, our DFT code and VASP agreed within 0.05 eV on a centre and 1 point on a share nine times in ten, but another choice of orbitals often changes a share by 10 to 60% of itself, and typically moves a centre by 0.1 eV, or by 0.3 for an early metal's d and 0.7 for a metal's p."}, "notes": ["Our DFT code projects the states on free atoms' orbitals, made orthogonal by Löwdin's method, and our own script averages over energy, so counts and shares are approximate.", "A shell's centre is the mean energy of the middle 80% of its filled states, over all its element's atoms, and its marks are the means around their 10% and 90% points. Its count includes its share of the bonds, so a formally empty shell has one too.", "Energies are from the Fermi level, and states are counted down to −12 eV, or −17 for B 2p. A shell may have gaps between its marks, so its centre is a mean and needn't be a level. Weight in a distant band can pull a mark far out, and the centre too.", "Densities of states are of both spins, and are converged to about 5%, except beside narrow peaks and in dips. Those at the Fermi level are averaged over about 0.1 eV, so beside a steep edge they take in its tail.", "The rest of the states lies in shells that aren't named, such as most elements' outer s, or in no orbital, as between the atoms. Most metals' empty p shells aren't projected on, so their neighbours' counts and shares take in part of that weight."], "values": {"filled_shells": {"Rh 4d": {"electrons_per_atom": 8.4, "centre_eV": -2.71, "lower_mark_eV": -5.4, "upper_mark_eV": -0.7}, "Pd 4d": {"electrons_per_atom": 9.2, "centre_eV": -2.9, "lower_mark_eV": -4.7, "upper_mark_eV": -0.6}, "B 2p": {"electrons_per_atom": 2.4, "centre_eV": -4.63, "lower_mark_eV": -6.3, "upper_mark_eV": -1.5}}, "states_at_the_fermi_level_per_eV_per_atom": 0.64, "mean_states_per_eV_per_atom_in_ranges_from_the_fermi_level": {"−1.5 to 0 eV": 1.02, "−0.3 to 0 eV": 0.8, "0 to 0.3 eV": 0.52, "0 to 1.5 eV": 0.35}, "shares_at_the_fermi_level_percent": {"Rh 4d": 64, "Pd 4d": 20, "B 2p": 5, "the rest": 11}, "states_at_the_fermi_level_per_eV_per_atom_of_its_element": {"Rh 4d": 0.83, "Pd 4d": 1.27, "B 2p": 0.15}}, "structure": {"cell": {"a": 9.532, "c": 2.888}, "sites": [["Mg", "4g", 0.1778, 0.6778, 0], ["Rh", "2c", 0, 0.5, 0.5], ["Rh", "8j", 0.0707, 0.2242, 0.5], ["Pd", "2a", 0, 0, 0], ["B", "4g", 0.3759, 0.8759, 0]], "relaxed_in": "r²SCAN", "starting_structure": "a calculated one from the Alexandria database"}, "ground_state": {"method": "r²SCAN", "program": "our DFT code", "energy_above_hull_meV_per_atom": 33, "magnetic_order": "none"}, "notes_on_the_results": {"notes": ["Within 1.5 eV of the Fermi level the density of states, per eV and atom and averaged over about 0.1 eV, is highest (1.43) at −1.30 eV. Within 1.5 eV of the Fermi level it is lowest (0.22) at +0.80 eV."]}, "run_times": {"this_property": ["Our DFT code, r²SCAN single point with density of states (20 atoms, 192 k-points, 1,127-point k-mesh for the density of states): 42 s on 16 vCPUs (AMD EPYC)."]}}